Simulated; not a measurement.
{"formula": "K3TlMn2Cl9", "space_group": "P-3m1", "property": "orbital make-up of the electronic states", "method": {"name": "r²SCAN+U+rVV10 (U = 1.7 eV on Mn), with Löwdin's projections of the states", "program": "our DFT code", "known_error": "In our tests on eleven compounds of Cr to Ni, VASP's U, which acts on other orbitals than our DFT code's, gave the d states 1 to 9 points more of the valence edge, in one made the lowest empty state another band's, and moved the d states' centre up by up to 0.4 eV and the anion's p down by up to 0.6 in the five where those were compared, while another choice of orbitals often changes a share by 10 to 60% of itself."}, "notes": ["Our DFT code projects the states on free atoms' orbitals, made orthogonal by Löwdin's method, and our own script averages over energy, so counts and shares are approximate.", "A shell's centre is the mean energy of the middle 80% of its filled states, over all its element's atoms, and its marks are the means around their 10% and 90% points. Its count includes its share of the bonds, so a formally empty shell has one too.", "Energies are from the Fermi level, and states are counted down to −12 eV, or −17 for K 3p, Tl 6s, Tl 6p and Cl 3p. A shell may have gaps between its marks, so its centre is a mean and needn't be a level. Weight in a distant band can pull a mark far out, and the centre too.", "The U lowers the filled states of the shell that it acts on and raises the empty ones, so these figures depend on its size.", "Densities of states are of both spins, and are converged to about 5%, except beside narrow peaks and in dips. Those at the Fermi level are averaged over about 0.1 eV, so beside a steep edge they take in its tail.", "The empty d shell of K isn't projected on, though those of Ca, Sr and Ba are. So the other atoms' figures take in part of that weight, and can read up to about a fifth higher than they would beside one of those three.", "The rest of the states lies in shells that aren't named, such as most elements' outer s, or in no orbital, as between the atoms. Most metals' empty p shells aren't projected on, so their neighbours' counts and shares take in part of that weight.", "These states are calculated without spin–orbit coupling, which would split Tl 6p.", "The remaining notes are on the crystal's structure and ground state.", "r²SCAN+U+rVV10 can choose the wrong magnetic order, or give one to a crystal that really has none."], "caution": "The crystal's structure or ground state is in some doubt; see the notes after the results.", "structure": {"cell": {"a": 7.18, "c": 9.203}, "sites": [["K", "1a", 0, 0, 0], ["K", "2d", "1/3", "2/3", 0.2928], ["Tl", "1b", 0, 0, 0.5], ["Mn", "2d", "1/3", "2/3", 0.8426], ["Cl", "3e", 0.5, 0, 0], ["Cl", "6i", 0.1717, 0.8283, 0.6915]], "relaxed_in": "r²SCAN+U+rVV10 (U = 1.7 eV on Mn)", "starting_structure": "a calculated one from the Alexandria database"}, "values": {"filled_shells": {"K 3p": {"electrons_per_atom": 6.0, "centre_eV": -13.12, "lower_mark_eV": -13.2, "upper_mark_eV": -13.0}, "Tl 6s": {"electrons_per_atom": 1.5, "centre_eV": -4.06, "lower_mark_eV": -7.9, "upper_mark_eV": 0.0}, "Tl 6p": {"electrons_per_atom": 1.1, "centre_eV": null, "lower_mark_eV": null, "upper_mark_eV": -2.0}, "Mn 3d": {"electrons_per_atom": 5.2, "centre_eV": -3.32, "lower_mark_eV": -4.6, "upper_mark_eV": -1.2}, "Cl 3p": {"electrons_per_atom": 5.6, "centre_eV": -2.65, "lower_mark_eV": -4.5, "upper_mark_eV": -1.5}}, "states_at_the_fermi_level_per_eV_per_atom": null, "mean_states_per_eV_per_atom_in_ranges_from_the_fermi_level": {"−1.5 to 0 eV": 0.25, "−0.3 to 0 eV": 0.21, "0 to 0.3 eV": 0.02, "0 to 1.5 eV": 0.044}, "shares_at_the_fermi_level_percent": {"Tl 6s": 44, "Cl 3p": 43, "Mn 3d": 7, "the rest": 6}, "states_at_the_fermi_level_per_eV_per_atom_of_its_element": null}, "ground_state": {"method": "r²SCAN+U+rVV10", "program": "our DFT code", "energy_above_hull_meV_per_atom": 79, "magnetic_order": "antiferromagnetic"}, "notes_on_the_results": {"notes": ["Part of Tl 6p lies far down, among the s bands, which pull its lower mark down to −15.0 eV, and can pull its centre too, which comes out at −7.28 eV, so neither is given as a value.", "No value is given for the states at the Fermi level, since the states vary too steeply with energy there for an average to describe them.", "Within 1.5 eV of the Fermi level the density of states, per eV and atom and averaged over about 0.1 eV, is highest (0.91) at the lower end of that range. Within 1.5 eV of the Fermi level it is lowest (0.000) at the upper end of that range.", "The remaining notes are on the crystal's structure and ground state.", "The crystal's relaxation moved far from the starting structure.", "The electrons with a U may settle in several states, and this is the lowest that a search found in this cell.", "The crystal comes out as a metal with its U, which suits insulators: a U favours moments, and an order of charges or orbitals that would open a gap can be missed."]}, "run_times": {"this_property": ["Our DFT code, r²SCAN+U+rVV10 single point with density of states (30 atoms, 108 k-points, 484-point k-mesh for the density of states, spin-polarised): 2.3 min on 16 vCPUs (Intel Xeon)."]}}